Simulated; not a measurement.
{"formula": "Ba3SrIn2", "space_group": "Pmc2_1", "property": "Bader charges", "method": {"name": "r²SCAN, with Bader's analysis of the density", "program": "our DFT code", "known_error": "In our tests on over 100 crystals, our DFT code's and VASP's mean charges of an element differed by 0.01 e in the median, and by about 0.3 e at most, in perchlorates, where our DFT code's match a calculation with all the electrons."}, "notes": ["Sites are numbered by element in the order of the structure's list, and are given only where an element's atoms differ by 0.05 e or more.", "A Bader charge is not an oxidation state: in a salt it's usually smaller, and in an alloy it also counts how the atoms share the space.", "Our own script averages the atoms' charges, and gives any maximum of the density on a bond between two like atoms of a non-metal or metalloid to those atoms.", "Electrons between the atoms, as in an electride, count as an atom's unless the density has a maximum there."], "caution": "The crystal's structure or ground state is in some doubt; see the notes after the results.", "values": {"mean_charges_e": {"Ba": 0.97, "Sr": 1.19, "In": -2.05}, "charges_of_unlike_sites_e": {"In1": -2.07, "In2": -2.02}, "mean_basin_volumes_Å3": {"Ba": 35.6, "Sr": 27.5, "In": 62.7}}, "structure": {"cell": {"a": 5.883, "b": 10.968, "c": 8.051}, "sites": [["Ba", "2a", 0, 0.0615, 0], ["Ba", "2a", 0, 0.3241, 0.3514], ["Ba", "2b", 0.5, 0.1769, 0.7002], ["Sr", "2b", 0.5, 0.4419, 0.0478], ["In", "2a", 0, 0.36, 0.7983], ["In", "2b", 0.5, 0.1484, 0.251]], "relaxed_in": "r²SCAN", "starting_structure": "a calculated one from the Alexandria database"}, "ground_state": {"method": "r²SCAN", "program": "our DFT code", "energy_above_hull_meV_per_atom": 16, "magnetic_order": "antiferromagnetic", "kind_of_order_is_decided_in_this_method": false}, "notes_on_the_results": {"notes": ["The remaining notes are on the crystal's structure and ground state.", "The magnetic order is undecided, since the lowest states are too close to rank with confidence. Only some starts reach its moments, and DFT often gives such a metal moments that the real one lacks, so this one's may not be real."]}, "run_times": {"this_property": ["Our DFT code, r²SCAN single point with Bader charges, 2 runs (24 atoms, 100 k-points, spin-polarised): 4.5 to 10 min each on 16 vCPUs (AMD EPYC)."]}}